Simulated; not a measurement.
{"formula": "NbIrS4", "space_group": "Pmn2_1", "property": "Mössbauer parameters", "of": {"nucleus": "193Ir"}, "method": {"name": "r²SCAN+rVV10", "program": "dft", "known_error": "These runs use's own PAW data, which differ from the ground state's."}, "notes": ["Spin–orbit coupling is left out, which can move the gradients at and beside Ir. In our tests it moved some heavy elements' by next to nothing, and Bi's in Bi₂Se₃ by over half."], "caution": "The crystal's structure or ground state is in some doubt; see the notes after the results.", "structure": {"cell": {"a": 3.474, "b": 11.287, "c": 11.796}, "sites": [["Ir", "2a", 0, 0.0348, 0], ["Ir", "2a", 0, 0.2421, 0.496], ["Nb", "2a", 0, 0.5507, 1.0029], ["Nb", "2a", 0, 0.7575, 0.4954], ["S", "2a", 0, 0.0583, 0.3949], ["S", "2a", 0, 0.1867, 0.8596], ["S", "2a", 0, 0.3487, 0.1102], ["S", "2a", 0, 0.3921, 0.6385], ["S", "2a", 0, 0.5555, 0.3895], ["S", "2a", 0, 0.7003, 0.8656], ["S", "2a", 0, 0.8513, 0.1004], ["S", "2a", 0, 0.9093, 0.6308]], "relaxed_in": "r²SCAN+rVV10", "starting_structure": "a guess, made by putting other elements into another crystal's structure, and relaxing or resizing it with learned potentials"}, "values": {"sites": {"Ir1": {"isomer_shift_mm_per_s": -0.29, "quadrupole_splitting_mm_per_s": 1.45, "Vzz_1e21_V_per_m2": 8.85, "asymmetry": 0.62, "Vzz_axis": "towards a neighbouring S"}, "Ir2": {"isomer_shift_mm_per_s": -0.28, "quadrupole_splitting_mm_per_s": 1.6, "Vzz_1e21_V_per_m2": 9.82, "asymmetry": 0.6, "Vzz_axis": "towards a neighbouring S"}}, "mean_isomer_shift_mm_per_s": -0.28}, "ground_state": {"method": "r²SCAN+rVV10", "program": "dft", "energy_above_hull_meV_per_atom": 0, "magnetic_order": "none"}, "notes_on_the_results": {"notes": ["The parameters are for atoms at rest. Velocities are for the γ ray of 73 keV. The splitting has the sign of eQVzz, for the ground level's tabulated quadrupole moment Q of +751 mb (Stone, IAEA, INDC(NDS)-0833, 2021). A site's number counts its element's sites in the structure's order.", "By Löwdin's projections in the DFT code, Ir1's d orbitals hold 7.73 electrons, and dxy + dx²−y² − (dxz + dyz)/2 − dz² is +0.13, with z along the axis of Vzz; Ir2's d orbitals hold 7.73 electrons, and dxy + dx²−y² − (dxz + dyz)/2 − dz² is +0.13, with z along the axis of Vzz. These counts move charge from anions to cations, so they compare only between sites with like neighbours, and to about 0.03 electron. A positive imbalance makes Vzz more positive, but uneven p orbitals, which aren't counted, often outweigh it.", "The isomer shift is against Ir metal, from the density at the nucleus by a straight line that is fitted to the measured shifts of 7 sites. So few sites make the known error itself unsure, and five of them are complex ions, which we calculated in salts of our own choice.", "The remaining notes are on the crystal's structure and ground state.", "Learned potentials relaxed some other structures of this formula and put them higher, and DFT didn't calculate them, so one may still be lower.", "In r²SCAN+rVV10, a gap as narrow as this crystal's is often half the real one, or less."]}, "run_times": {"this_property": ["r²SCAN+rVV10 single point with electric field gradients (24 atoms, 96 k-points): 95 s on 4 vCPUs (Intel Xeon).", "r²SCAN+rVV10 single point (24 atoms, 96 k-points): 30 s on 16 vCPUs (AMD EPYC).", "Together these used 14 vCPU-minutes."]}}